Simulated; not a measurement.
{"formula": "MgAu10", "space_group": "C2/m", "property": "Mössbauer parameters", "of": {"nucleus": "197Au"}, "method": {"name": "r²SCAN", "program": "dft", "known_error": "Those of linear gold(I) were 11 to 38% too small, and those of square-planar gold(III) up to 1.9 mm/s off, most of all where the measured one is near zero."}, "notes": ["Spin–orbit coupling is left out, which can move the gradients at and beside Au. In our tests it moved some heavy elements' by next to nothing, and Bi's in Bi₂Se₃ by over half."], "caution": "Some of these results are doubtful; see the notes after them.", "structure": {"cell": {"a": 14.884, "b": 4.087, "c": 6.533, "beta": 105.04}, "sites": [["Mg", "2a", 0, 0, 0], ["Au", "4i", 0.0891, 0, 0.4439], ["Au", "4i", 0.1812, 0, 0.9116], ["Au", "4i", 0.2752, 0, 0.3683], ["Au", "4i", 0.3664, 0, 0.8239], ["Au", "4i", 0.454, 0, 0.2699]], "relaxed_in": "r²SCAN", "starting_structure": "a guess, made by putting other elements into another crystal's structure, and relaxing or resizing it with learned potentials"}, "values": {"sites": {"Au1": {"isomer_shift_mm_per_s": null, "quadrupole_splitting_mm_per_s": 0.66, "Vzz_1e21_V_per_m2": 6.15, "asymmetry": 0.26, "Vzz_axis": "along its bonds to Au and Mg"}, "Au2": {"isomer_shift_mm_per_s": null, "quadrupole_splitting_mm_per_s": 0.57, "Vzz_1e21_V_per_m2": 4.9, "asymmetry": 0.74, "Vzz_axis": "along its bonds to Au and Mg"}, "Au3": {"isomer_shift_mm_per_s": null, "quadrupole_splitting_mm_per_s": 0.16, "Vzz_1e21_V_per_m2": 1.35, "asymmetry": 0.72, "Vzz_axis": "along b"}, "Au4": {"isomer_shift_mm_per_s": null, "quadrupole_splitting_mm_per_s": -0.79, "Vzz_1e21_V_per_m2": -7.42, "asymmetry": 0.11, "Vzz_axis": "at 39° to its shortest bond (to Au)"}, "Au5": {"isomer_shift_mm_per_s": null, "quadrupole_splitting_mm_per_s": -0.75, "Vzz_1e21_V_per_m2": -7.07, "asymmetry": 0.11, "Vzz_axis": "at 46° to its shortest bond (to Au)"}}}, "ground_state": {"method": "r²SCAN", "program": "dft", "energy_above_hull_meV_per_atom": 0, "magnetic_order": "none"}, "notes_on_the_results": {"notes": ["The parameters are for atoms at rest. Velocities are for the γ ray of 77.3 keV. The splitting has the sign of eQVzz, for the ground level's tabulated quadrupole moment Q of +547 mb (Stone, IAEA, INDC(NDS)-0833, 2021). A site's number counts its element's sites in the structure's order.", "At Au1 the isomer shift comes out as −0.25 mm/s.", "At Au2 the isomer shift comes out as −0.25 mm/s.", "At Au2, a coarser mesh of k-points changes the quadrupole splitting by 0.03 mm/s.", "At Au3 the isomer shift comes out as −0.79 mm/s.", "At Au3, a coarser mesh of k-points changes the quadrupole splitting by 0.01 mm/s.", "At Au4 the isomer shift comes out as +0.21 mm/s.", "At Au5 the isomer shift comes out as +0.16 mm/s.", "By Löwdin's projections in the DFT code, Au1's d orbitals hold 9.79 electrons, and dxy + dx²−y² − (dxz + dyz)/2 − dz² is 0.00, with z along the axis of Vzz; Au4's d orbitals hold 9.79 electrons, and dxy + dx²−y² − (dxz + dyz)/2 − dz² is +0.01, with z along the axis of Vzz; Au5's d orbitals hold 9.78 electrons, and dxy + dx²−y² − (dxz + dyz)/2 − dz² is +0.01, with z along the axis of Vzz. These counts move charge from anions to cations, so they compare only between sites with like neighbours, and to about 0.03 electron. A positive imbalance makes Vzz more positive, but uneven p orbitals, which aren't counted, often outweigh it.", "The isomer shift is against a source in Pt, from the density at the nucleus by a straight line that is fitted to the measured shifts of 12 sites. It misses those by nearly a fifth of their range, so the shift isn't given as a value."]}, "run_times": {"this_property": ["r²SCAN single point with electric field gradients (11 atoms, 1,080 k-points): 84 s on 16 vCPUs (Intel Xeon).", "r²SCAN single point with electric field gradients on a coarser k-mesh as a check (11 atoms, 450 k-points): 98 s on 4 vCPUs (Intel Xeon).", "r²SCAN single point (11 atoms, 450 k-points): 21 s on 16 vCPUs (AMD EPYC).", "Together these used 35 vCPU-minutes."]}}